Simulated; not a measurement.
{"formula": "RhIr8", "space_group": "I4/mmm", "property": "relaxed structure and formation energy", "method": {"name": "r²SCAN", "program": "dft", "known_error": "On alloys and other crystals with few anions or none in our tests, it missed measured formation enthalpies by 0.05 eV per atom and volumes by 1.5% on average. Its competing phases and elements may have used any of our builds. Put on one zero, their energies agreed within 0.13 meV per atom in nine of ten, but about one magnetic run in fifty ended in another state."}, "notes": ["A learned potential took the relaxation's first steps, and DFT finished it. No distortion of lower symmetry was looked for, except any that an order of spins or orbitals brings, so the crystal may be unstable against one.", "The values with spin–orbit coupling rest on a further run, with no atom moved. All the others leave it out.", "The hull is built from a list of measured and predicted phases of these elements, in the same method. Most of those were relaxed by a learned potential and then loosely by DFT, which in a few left the potential's cell as it was.", "In our tests the cohesive energies of 22 transition metals missed by 0.4 eV per atom on average, and a compound carries its elements' errors in proportion.", "The states at the Fermi level are averaged over about 0.1 eV.", "A label such as Ir1 counts that element's sites, in the structure's order.", "The formation energy is relative to fcc Rh and fcc Ir.", "Our list of phases has no other structure of this formula, so none was compared."], "structure": {"cell": {"a": 8.144, "c": 3.839}, "sites": [["Rh", "2a", 0, 0, 0], ["Ir", "8h", 0.3324, 0.3324, 0], ["Ir", "8i", 0.3339, 0, 0]], "relaxed_in": "r²SCAN", "before_relaxation": {"source": "a calculated one from the Alexandria database", "space_group": "I4/mmm", "cell": {"a": 8.216, "c": 3.865}, "sites": [["Rh", "2a", 0, 0, 0], ["Ir", "8h", 0.3324, 0.3324, 0], ["Ir", "8i", 0.3339, 0, 0]]}}, "values": {"formation_energy_eV_per_atom": -0.012, "energy_above_hull_meV_per_atom": 0, "cohesive_energy_eV_per_atom": 6.95, "band_gap_eV": 0.0, "states_at_fermi_level_per_eV_per_atom": 0.85, "unenhanced_sommerfeld_coefficient_mJ_per_K2_per_mol_of_atoms": 2.01, "density_g_per_cm3": 21.4, "volume_Å3_per_atom": 14.14, "magnetic_order": "none", "formation_energy_with_spin_orbit_eV_per_atom": -0.018, "band_gap_with_spin_orbit_eV": 0.0, "states_at_fermi_level_with_spin_orbit_per_eV_per_atom": 0.88, "dimensions_of_bonding": 3, "is_polar": false, "nearest_neighbours_Å": {"Ir–Ir": 2.7, "Rh–Ir": 2.72}, "neighbours": {"Rh": "12 Ir at 2.72 Å [cuboctahedron]", "Ir1": "10 Ir at 2.70 to 2.73 Å and 2 Rh at 2.72 Å [cuboctahedron]", "Ir2": "11 Ir (7 at 2.71 and 4 at 2.72 Å) and 1 Rh at 2.72 Å [cuboctahedron]"}, "shortest_distances_of_other_pairs_Å": {"Rh–Rh": 3.84}, "lowest_mixture_of_other_formulas": [{"formula": "Ir", "share_of_atoms": 0.667}, {"formula": "RhIr2", "space_group": "Immm", "share_of_atoms": 0.333, "formation_energy_eV_per_atom": -0.027, "structure_is_from": "Alexandria"}], "energy_above_that_mixture_meV_per_atom": -3}, "notes_on_the_results": {"notes": ["The relaxed crystal is itself among the listed phases, one from Alexandria.", "No lower state came from starting with parallel or opposed spins."]}, "run_times": {"relaxation_and_ground_state": ["The learned potential PET-MAD, first guess at the structure, which DFT may not use (9 atoms): 14 s on 4 vCPUs (AMD EPYC).", "r²SCAN single point, 14 runs: from 9 s (9 atoms, 320 k-points, light settings) to 37 s (18 atoms, 160 k-points, spin-polarised, light settings) on 4 vCPUs (AMD EPYC), summing to 4.6 min.", "r²SCAN single point, 4 runs (spin-polarised, light settings): from 12 s to 14 s (both of those: 9 atoms, 320 k-points) on 16 vCPUs (AMD EPYC), summing to 52 s.", "r²SCAN relaxation (9 atoms, 320 k-points, 5 steps): 18 s on 4 vCPUs (AMD EPYC).", "r²SCAN relaxation (9 atoms, 648 k-points, 4 steps): 10 s on 16 vCPUs (Intel Xeon).", "r²SCAN single point with band energies (9 atoms, 360 k-points, bands at 159 k-points): 19 s on 4 vCPUs (AMD EPYC).", "r²SCAN single point with density of states (9 atoms, 192 k-points, 1,536-point k-mesh for the density of states): 18 s on 4 vCPUs (AMD EPYC).", "r²SCAN+SOC single point with density of states (9 atoms, 192 k-points, 1,536-point k-mesh for the density of states): 21 s on 16 vCPUs (AMD EPYC).", "Together these used 45 vCPU-minutes."]}}